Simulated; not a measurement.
{"formula": "ZnTe", "space_group": "F-43m", "property": "a dopant's or impurity's charge states, levels and formation energy", "of": {"defect": "Be on Zn's site"}, "series": ["Guests on Zn's site in ZnTe (F-43m)", "Be on Zn's site in different crystals"], "results": {"r²SCAN+rVV10": {"method": {"name": "r²SCAN+rVV10 supercell at one k-point, searched from several starting structures in PBEsol, corrected for its size, and set against HSE06's band edges, with the energies of the states that are stable or nearly so from a larger supercell of 128 atoms", "program": "VASP 6.6.1 for the supercells and the alignment of the band edges, and our DFT code for the host's permittivities, gap in HSE06 and competing phases, with our own scripts for the search, the relaxations and the size correction", "known_error": "As it's run here, against 16 measured levels of s and p elements on a site (12 in Si or Ge), this method was 0.09 eV off on average, or 7% of the gap (34% at worst), where guessing mid-gap is 31% off. That passed our mark. It gave no value for 2 more. The tests of the method as it's run here weren't blind: the calculation, and our rules for which values count, were refined after results on those cases had been seen, though nothing was fitted to them. Formation energies were checked only for 8 interstitial 3d metals in Si, and were 0.43 eV (16%) from measured ones on average, and mostly too low.", "formation_energies": "They are VASP's, all raised by 0.02 eV, which is our DFT code's difference from it on single points at a charge of 0, each with its own elements. That is because VASP's PAW files here are lighter."}, "values": {"host_band_gap_in_HSE06_eV": 2.32, "stable_charges": [0], "transition_levels": [], "formation_energy_with_fermi_level_at_valence_band_top_eV": {"0": 0.11}, "formation_energy_with_fermi_level_in_mid_gap_eV": 0.11, "growth_for_these_energies": {"favours_the_defect": "most", "chemical_potentials_from_elements_at_0_K_eV": {"Be": -0.92, "Zn": -1.07}, "in_equilibrium_with": ["solid BeTe from the Materials Project"]}}, "bader_charges": {"method": "Bader's partition of r²SCAN+rVV10's density in our DFT code, on VASP's structures and spins, in units of e. They are usually much smaller than formal charges.", "by_the_cell's_charge": {"0": {"guest": 1.56, "atom_that_it_replaces": 0.6, "nearest_neighbours": [{"element": "Te", "count": 4, "mean_charge": -0.84, "in_the_perfect_crystal": -0.6}]}}}, "second_code": {"method": "Our DFT code repeated the stable states in r²SCAN+rVV10 as single points on VASP's structures and spins, with its own PAW files and its own energies of the elements. It then searched each for a lower electronic state, with the spin free and the atoms held. The structures, the band edges, any change in a larger supercell and any hydrogen-like estimate are taken from the first calculation, so those aren't checked.", "formation_energy_from_the_elements_in_mid_gap": {"VASP_eV": 0.24, "dft_eV": 0.26, "difference_as_percent": 7.4}, "search_by_charge": {"0": "It found no state more than 0.05 eV lower."}}}, "HSE06": {"method": {"name": "HSE06 supercell at one k-point, with the atoms relaxed from where r²SCAN+rVV10 left them after a search in PBEsol, and corrected for its size, with r²SCAN+rVV10's changes of energy in a larger supercell of 128 atoms", "program": "Our DFT code, after the semilocal runs in VASP 6.6.1, with our own scripts for the search, the relaxations and the size correction", "known_error": "As it's run here, against 18 measured levels of s and p elements on a site (13 in Si or Ge), this method was 0.08 eV off on average, or 9% of the gap (36% at worst), and mostly too high, where guessing mid-gap is 32% off. That passed our mark. The tests of the method as it's run here weren't blind: the calculation, and our rules for which values count, were refined after results on those cases had been seen, though nothing was fitted to them."}, "values": {"host_band_gap_eV": 2.32, "stable_charges": [0], "transition_levels": []}}, "DD-RSH-CAM": {"method": {"name": "DD-RSH-CAM supercell at one k-point, with the atoms relaxed from where r²SCAN+rVV10 left them after a search in PBEsol, and corrected for its size, with r²SCAN+rVV10's changes of energy in a larger supercell of 128 atoms", "program": "Our DFT code, after the semilocal runs in VASP 6.6.1, with our own scripts for the search, the relaxations and the size correction", "known_error": "As it's run here, against 16 measured levels of s and p elements on a site (13 in Si or Ge), this method was 0.10 eV off on average, or 10% of the gap (42% at worst), and mostly too high, where guessing mid-gap is 31% off. That passed our mark. It gave no value for 2 more. The tests of the method as it's run here weren't blind: the calculation, and our rules for which values count, were refined after results on those cases had been seen, though nothing was fitted to them."}, "values": {"host_band_gap_eV": 2.81, "stable_charges": [0], "transition_levels": []}}}, "agreement": "The functionals r²SCAN+rVV10, HSE06 and DD-RSH-CAM agree that this defect stays neutral, with no donor or acceptor level. These results aren't independent: the hybrids start from r²SCAN+rVV10's structures and spins, or from each other's, and try no other charge, and r²SCAN+rVV10 takes HSE06's band edges.", "formation_energy_from_the_elements_in_mid_gap": {"about": "The guest comes from its element at 0 K, and any atom that it replaces returns to its own, so no compound limits their chemical potentials. The Fermi level is in the middle of HSE06's gap, and each method has its own lowest charge there. The elements have r²SCAN's structures and magnetic orders in each method, but for weak moments and moves worth under 0.05 eV, and any change that r²SCAN found in a larger supercell is added in each. Unless it's noted otherwise, the r²SCAN and rev-vdW-DF2 values are VASP's, shifted by our DFT code's difference from it on single points in r²SCAN. The HSE06 value comes from the same code and supercells as its levels, with no dispersion forces. The rev-vdW-DF2 value comes from single points in VASP on r²SCAN's structures and spins, at each charge within 0.5 eV of the lowest in r²SCAN. HSE06's and rev-vdW-DF2's formation energies haven't been checked against measurements.", "r²SCAN+rVV10": {"program": "VASP, shifted towards our DFT code", "charge": 0, "energy_eV": 0.26}, "HSE06": {"program": "our DFT code", "charge": 0, "energy_eV": 0.28, "by_charge_with_fermi_level_at_valence_band_top_eV": {"0": 0.28}}, "rev-vdW-DF2": {"program": "VASP, shifted towards our DFT code", "charge": 0, "energy_eV": 0.14}, "agreement": {"on_the_sign": "they agree", "spread_eV": 0.14, "spread_as_percent_of_the_mean_size": 62}}, "explaining_quantities": {"about": "These are for the first supercell, and the charges that came out stable, except those whose energy is only an estimate. Each functional relaxes from the last one's structure, and stops once it's predicted to gain under 8 meV more (16 in r²SCAN, after its first step), so distances may be a few hundredths of an Å off its own minimum, or still the last one's. One k-point can split bonds that should be equal, by as much as 6% for a soft centre in a narrow gap, and so a splitting of that size doesn't show a real distortion. A guest's move off its site may be false too. Orbitals are Kohn–Sham ones at the supercell's one k-point, which misses the band edges, and count from that functional's own valence-band top with no correction for the cell's charge, so they aren't transition levels. The nearest atoms needn't all be bonded.", "host_band_edges_on_r²SCAN+rVV10's_structure_with_the_mean_potentials_aligned": {"r²SCAN+rVV10": {"valence_band_top_eV": 0.0, "conduction_band_bottom_eV": 1.84}, "HSE06": {"valence_band_top_eV": -0.28, "conduction_band_bottom_eV": 2.05}}, "host_static_permittivity_in_r²SCAN_principal_values": [10.3, 10.3, 10.3], "r²SCAN+rVV10": {"moments_and_shares": "within VASP's atomic spheres", "nearest_atoms_of_the_replaced_atom_Å": {"Te": [2.63, 2.63, 2.64, 2.64]}, "by_charge": {"0": {"no_atom_moved_in_this_functional": true, "nearest_atoms_Å": {"Te": [2.49, 2.49, 2.5, 2.5]}, "guest_off_its_site_Å": 0.04, "largest_move_of_a_host_atom_Å": 0.16, "the_cell's_moment_μB": 0, "highest_filled_orbital": {"eV": -0.1, "percent_on_the_guest": 0}, "lowest_empty_orbital": {"eV": 2.54, "percent_on_the_guest": 2}}}}, "HSE06": {"moments_and_shares": "Hirshfeld's and Voronoi's, in our DFT code", "nearest_atoms_of_the_replaced_atom_Å": {"Te": [2.63, 2.63, 2.64, 2.64]}, "by_charge": {"0": {"nearest_atoms_Å": {"Te": [2.47, 2.47, 2.47, 2.47]}, "guest_off_its_site_Å": 0.03, "largest_move_of_a_host_atom_Å": 0.18, "the_cell's_moment_μB": 0, "highest_filled_orbital": {"eV": -0.14, "percent_on_the_guest": 1}, "lowest_empty_orbital": {"eV": 3.08, "percent_on_the_guest": 3}}}}, "DD-RSH-CAM": {"moments_and_shares": "Hirshfeld's and Voronoi's, in our DFT code", "nearest_atoms_of_the_replaced_atom_Å": {"Te": [2.63, 2.63, 2.64, 2.64]}, "by_charge": {"0": {"nearest_atoms_Å": {"Te": [2.45, 2.45, 2.45, 2.45]}, "guest_off_its_site_Å": 0.03, "largest_move_of_a_host_atom_Å": 0.2, "the_cell's_moment_μB": 0, "highest_filled_orbital": {"eV": -0.13, "percent_on_the_guest": 1}, "lowest_empty_orbital": {"eV": 3.47, "percent_on_the_guest": 5}}}}}, "structure": {"host": {"relaxed_in": "r²SCAN+rVV10", "relaxed_by": "our DFT code", "cell": {"a": 6.081}, "sites": [["Zn", "4a", 0, 0, 0], ["Te", "4c", 0.25, 0.25, 0.25]], "starting_structure": "a measured one from the Crystallography Open Database"}, "defect_in_r²SCAN+rVV10": {"supercell_vectors_Å": [[9.122, 0.0, -9.122], [0.0, 9.122, -9.122], [9.122, 9.122, 0.0]], "the_16_nearest_atoms_from_the_guest_by_charge_Å": {"0": [["Te", 1.42, 1.46, 1.43], ["Te", -1.43, 1.46, -1.43], ["Te", -1.45, -1.42, 1.45], ["Te", 1.45, -1.42, -1.45], ["Zn", -3.02, -2.99, 0.01], ["Zn", 3.03, -2.98, 0.0], ["Zn", 0.02, -2.99, -3.02], ["Zn", 0.0, -2.98, 3.03], ["Zn", -3.02, 0.04, -3.01], ["Zn", 3.02, 0.05, 3.02], ["Zn", -3.02, 0.04, 3.02], ["Zn", 3.03, 0.04, -3.02], ["Zn", 0.0, 3.05, -3.01], ["Zn", 3.01, 3.06, 0.01], ["Zn", -3.02, 3.05, 0.0], ["Zn", 0.0, 3.06, 3.02]]}}}, "notes": {"on all the methods": ["Charges from +2 to −2 were calculated, in a supercell of 54 atoms whose images lie 12.9 Å apart. There, at one mean-value k-point, away from Γ, VASP relaxed 19 defect structures with PBEsol, and then, with r²SCAN+rVV10, the best at each charge that the defect held. A relaxation stops, often at its first step in the second functional, once it is predicted to gain under 4 meV more in the first or 8 meV in the second (16 after its first step), and that gain is counted. One that runs out of steps may have up to 50 meV left. The size correction (after Kumagai and Oba) uses a static permittivity of 10.3. Of the structures in PBEsol, 4 began from random distortions, at a charge of 0. Where PBEsol left other forms near the best there, the lowest few were relaxed in r²SCAN+rVV10 too. That stage found no clearly lower state that is counted.", "An electron that might trap itself beside it wasn't sought.", "Only the nearest neighbours are listed, so longer bonds may be left out.", "Every value leaves out spin–orbit coupling, which in r²SCAN+rVV10 narrows the host's gap by 0.27 eV (15%).", "The host was relaxed with its symmetry kept. On a coarser k-mesh that both codes took, VASP's gap with the supercell's PAW files differs from our DFT code's in HSE06 by −0.140 eV (−6.0%), and in DD-RSH-CAM by −0.109 eV (−3.9%). The conduction-band bottom is set by our DFT code's gap, so depths below it from VASP's cells would change by as much against VASP's own.", "DD-RSH-CAM's share of exact exchange comes from the electronic permittivity in r²SCAN, and wasn't made self-consistent. Fitted to the screening in the random-phase approximation on r²SCAN's bands, its inverse range is 1.19 Å⁻¹.", "The search can still miss a lower structure. In 91 settled defects of a random sample, twelve further random starting structures at each charge that they held lowered the least energy at some Fermi level by over 0.1 eV in 11, in r²SCAN's first supercell. The median of those falls was 0.4 eV (17% of the gap), and the largest 1.9 eV. Counting unstable charges too, 27 of 424 states fell by over 0.1 eV. This record's values include no such further random structures.", "To scale any error here, 0.1 eV is 4.3% of this crystal's gap in HSE06. The tests and other runs of ours that the methods' notes cite mostly used earlier builds of the programs."], "on r²SCAN+rVV10": ["Aligned by the mean electrostatic potential, HSE06's valence-band top lies 0.28 eV below r²SCAN+rVV10's, and its conduction-band bottom 0.21 eV above r²SCAN+rVV10's, whose gap is 1.84 eV with the supercell's settings. Unless it is said below, a deep level stays put while those edges move, so its depth changes by that edge's shift.", "With r²SCAN+rVV10, VASP also relaxed the states that are stable or nearly so in a larger supercell, of 128 atoms whose images lie 17.2 Å apart, and corrected them likewise. That changed their energies by −0.02 eV at 0. The results include those changes, while the structures are the first cell's. Any other charge takes the change of the nearest one that was repeated. Counting from the valence-band top, the first cell alone gave no level in the gap.", "The defect is neutral at every Fermi level, with no level in the gap.", "At a charge of 0, it has 4 Te at 2.49 Å, where Zn had 4 Te at 2.63 Å.", "The chemical potentials rest on energies at 0 K in r²SCAN+rVV10, by our DFT code, of the elements, the host and any competing phases, each relaxed within its symmetry and searched for lower magnetic states in small cells. Those phases were picked from lists of known and predicted crystals by earlier calculations and learned potentials' estimates, so one may have been missed. Unmeasured cells that seem to be only the host with a little of the guest weren't counted.", "The formation energy depends only on the difference between the two chemical potentials, and other pairs may give the same."], "on HSE06": ["Our DFT code then relaxed the perfect cell and one of the defect's structures in HSE06, on the same lattice but without dispersion forces. The perfect cell's atoms hardly moved. The valence-band top is the perfect cell's highest level, moved by HSE06's step from its k-point to the true top, and the gap of 2.3 eV is HSE06's by our DFT code.", "At each structure's end our DFT code searched for a lower electronic state, with the net spin free. The atoms were held in that search, so it can miss a state that is lower only once they have moved. For the states that count it found none more than 0.03 eV lower.", "With r²SCAN+rVV10, VASP also relaxed the states that are stable or nearly so in a larger supercell, of 128 atoms whose images lie 17.2 Å apart, and corrected them likewise. That changed their energies by −0.02 eV at 0. HSE06 wasn't run in that cell, and its energies at those charges are given the same changes. Any other charge takes the change of the nearest one that was repeated.", "The defect is neutral at every Fermi level, with no level found in the gap. No positive state was found to be stable in the gap. No negative state was found to be stable in the gap.", "Counting from the valence-band top, the study from r²SCAN+rVV10's energies, in the same gap, has no level in the gap.", "At a charge of 0, it has 4 Te at 2.47 Å, where Zn had 4 Te at 2.63 Å.", "The defect's own relaxation in HSE06 gained 0.01 eV at 0."], "on DD-RSH-CAM": ["Our DFT code then relaxed the perfect cell and one of the defect's structures in DD-RSH-CAM, on the same lattice but without dispersion forces. The perfect cell's atoms hardly moved. The valence-band top is the perfect cell's highest level, moved by DD-RSH-CAM's step from its k-point to the true top, and the gap of 2.8 eV is DD-RSH-CAM's by our DFT code. DD-RSH-CAM's share of exact exchange falls from 100% at short range to 13% at long range, which is the inverse of the crystal's electronic permittivity, and is half way between at 0.4 Å.", "At each structure's end our DFT code searched for a lower electronic state, with the net spin free. The atoms were held in that search, so it can miss a state that is lower only once they have moved. For the states that count it found none more than 0.03 eV lower.", "With r²SCAN+rVV10, VASP also relaxed the states that are stable or nearly so in a larger supercell, of 128 atoms whose images lie 17.2 Å apart, and corrected them likewise. That changed their energies by −0.02 eV at 0. DD-RSH-CAM wasn't run in that cell, and its energies at those charges are given the same changes. Any other charge takes the change of the nearest one that was repeated.", "The defect is neutral at every Fermi level, with no level found in the gap. No positive state was found to be stable in the gap. No negative state was found to be stable in the gap.", "Counting from the valence-band top, the study from r²SCAN+rVV10's energies, in HSE06's gap of 2.3 eV, has no level in the gap.", "At a charge of 0, it has 4 Te at 2.45 Å, where Zn had 4 Te at 2.63 Å.", "The defect's own relaxation in DD-RSH-CAM gained 0.02 eV at 0."]}, "run_times": ["HSE06 single point, with a search for lower states, in our DFT code (54 atoms): 269 s on 8 vCPUs (AMD EPYC).", "HSE06 relaxation, with a search for lower states, in our DFT code, 2 runs (54 atoms): 138 to 232 s each on 8 vCPUs (AMD EPYC).", "HSE06 band edges of the host in our DFT code (2 atoms): 6 s on 16 vCPUs (AMD EPYC).", "DD-RSH-CAM single point, with a search for lower states, in our DFT code (54 atoms): 371 s on 8 vCPUs (AMD EPYC).", "DD-RSH-CAM relaxation, with a search for lower states, in our DFT code, 2 runs (54 atoms): 108 to 423 s each on 8 vCPUs (AMD EPYC, Intel Xeon).", "DD-RSH-CAM band edges of the host in our DFT code (2 atoms): 7 s on 16 vCPUs (AMD EPYC).", "HSE06 single point of a reference in our DFT code, 2 runs (2 atoms): 12 to 15 s each on 8 vCPUs (AMD EPYC).", "r²SCAN+rVV10 single point, with a search for lower states, in our DFT code, 2 runs (54 atoms): 52 to 56 s each on 8 vCPUs (AMD EPYC).", "r²SCAN+rVV10 single point of a reference in our DFT code, 2 runs (2 atoms): 5 to 6 s each on 8 vCPUs (AMD EPYC)."]}